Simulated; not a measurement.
{"formula": "CaBiTiO5", "space_group": "P2_1/c", "property": "phonon spectrum", "method": {"name": "harmonic phonons by finite displacements in r²SCAN", "program": "Our DFT code for the forces and phonopy 4.13 for the interpolation, with our own scripts for the force constants and sums", "known_error": "In our tests of r²SCAN, 11 of 136 crystals with a measured structure had an imaginary mode, and in 7 crystals whose lowest mode was at 20i to 73i cm⁻¹, VASP's lay within 9 cm⁻¹ of it."}, "notes": ["The force constants are from frozen waves at 8 distinct wavevectors, on a superlattice that is at least 11 Å across.", "The electrons are smeared by 0.15 eV, which weakens any anomaly that comes from the Fermi surface.", "The zone's boundary is listed only where a wave doubles the cell.", "In a metal an imaginary mode can depend on the functional: in our test on a compound without moments, one of about 70i cm⁻¹ in r²SCAN was a real 75 in PBEsol.", "The k-points can move a metal's low modes far: in our tests a denser mesh raised one by half in one metal, and made a large imaginary one real in another.", "The dispersion's lines are in the reciprocal axes of the conventional cell, and run from Γ up to the wave that doubles the primitive cell. A point with * is interpolated, which is least sure for the lowest branches, and can make a real mode imaginary. Only the lowest and the highest modes are listed, and … stands for the rest.", "A negative frequency is an imaginary one.", "Wavevectors q are in the reciprocal axes of the conventional cell.", "The vibrations are calculated without spin–orbit coupling, which can shift them with such heavy atoms."], "caution": "Some of these results are doubtful; see the notes after them.", "values": {"has_imaginary_modes": true, "most_imaginary_frequency_cm-1": -428, "most_imaginary_at": "q = (1/2, 0, 0)", "highest_frequency_cm-1": 746, "optical_frequencies_at_gamma_cm-1": [-425, -279, -126, 42, 68, 76, 85, 89, 90, 102, 108, 111, 118, 121, 127, 133, 137, 142, 151, 156, 157, 157, 158, 161, 168, 183, 187, 192, 196, 200, 205, 206, 215, 220, 228, 240, 243, 247, 250, 261, 262, 262, 265, 266, 270, 279, 286, 288, 292, 301, 304, 314, 317, 318, 324, 327, 328, 334, 343, 363, 365, 369, 383, 403, 406, 408, 412, 414, 423, 427, 433, 444, 453, 458, 480, 497, 512, 576, 579, 583, 587, 602, 604, 604, 620, 635, 643, 645, 664, 726, 729, 738, 741], "frequencies_at_zone_boundary_cm-1": {"q = (1/2, 0, 0)": [-428, -291, -147, 52, 53, 67, 68, 76, 76, 83, 90, 92, 107, 111, 120, 125, 126, 126, 131, 132, 142, 143, 143, 149, 154, 157, 170, 171, 182, 188, 192, 194, 195, 196, 199, 215, 226, 230, 236, 244, 251, 253, 256, 257, 257, 263, 272, 281, 287, 287, 292, 296, 304, 306, 309, 317, 322, 326, 328, 336, 339, 339, 356, 370, 381, 394, 406, 411, 414, 415, 419, 423, 432, 432, 444, 448, 452, 461, 477, 481, 578, 585, 588, 589, 594, 595, 617, 624, 641, 653, 656, 677, 725, 734, 737, 743], "q = (1/2, 0, 1/2)": [-363, -363, 54, 54, 65, 65, 74, 74, 84, 84, 88, 88, 100, 100, 117, 117, 128, 128, 131, 131, 136, 136, 149, 149, 152, 152, 176, 176, 182, 182, 196, 196, 202, 202, 221, 221, 227, 227, 242, 242, 248, 248, 255, 255, 273, 273, 279, 279, 288, 288, 297, 297, 308, 308, 318, 318, 329, 329, 335, 335, 343, 343, 354, 354, 388, 388, 391, 391, 413, 413, 428, 428, 434, 434, 451, 451, 454, 454, 478, 478, 578, 578, 587, 587, 600, 600, 614, 614, 649, 649, 666, 666, 729, 729, 741, 741], "q = (0, 0, 1/2)": [-363, -363, 48, 48, 56, 56, 78, 78, 79, 79, 93, 93, 105, 105, 118, 118, 125, 125, 130, 130, 135, 135, 147, 147, 163, 163, 171, 171, 180, 180, 190, 190, 204, 204, 220, 220, 234, 234, 242, 242, 248, 248, 264, 264, 265, 265, 276, 276, 279, 279, 287, 287, 309, 309, 316, 316, 325, 325, 333, 333, 339, 339, 356, 356, 375, 375, 406, 406, 414, 414, 418, 418, 438, 438, 446, 446, 472, 472, 489, 489, 577, 577, 591, 591, 595, 595, 620, 620, 634, 634, 656, 656, 728, 728, 740, 740], "q = (1/2, 1/2, 0)": [-258, -258, -131, -131, 61, 61, 71, 71, 75, 75, 84, 84, 96, 96, 117, 117, 128, 128, 132, 132, 140, 140, 149, 149, 151, 151, 167, 167, 171, 171, 182, 182, 200, 200, 211, 211, 222, 222, 238, 238, 246, 246, 266, 266, 271, 271, 274, 274, 288, 288, 290, 290, 304, 304, 307, 307, 323, 323, 344, 344, 348, 348, 358, 358, 387, 387, 406, 406, 412, 412, 425, 425, 433, 433, 435, 435, 468, 468, 474, 474, 578, 578, 588, 588, 601, 601, 624, 624, 643, 643, 669, 669, 727, 727, 743, 743], "q = (0, 1/2, 0)": [-255, -255, -90, -90, 32, 32, 45, 45, 74, 74, 82, 82, 97, 97, 112, 112, 118, 118, 125, 125, 140, 140, 148, 148, 162, 162, 168, 168, 173, 173, 191, 191, 207, 207, 207, 207, 229, 229, 236, 236, 251, 251, 262, 262, 268, 268, 273, 273, 278, 278, 287, 287, 301, 301, 311, 311, 321, 321, 343, 343, 348, 348, 358, 358, 376, 376, 405, 405, 412, 412, 421, 421, 432, 432, 436, 436, 477, 477, 499, 499, 579, 579, 587, 587, 595, 595, 618, 618, 639, 639, 657, 657, 728, 728, 739, 739], "q = (1/2, 1/2, 1/2)": [-190, -190, -183, -183, 62, 62, 67, 67, 77, 77, 77, 77, 104, 104, 117, 117, 126, 126, 132, 132, 135, 135, 142, 142, 150, 150, 170, 170, 184, 184, 189, 189, 194, 194, 211, 211, 230, 230, 233, 233, 245, 245, 257, 257, 274, 274, 276, 276, 288, 288, 298, 298, 307, 307, 321, 321, 330, 330, 334, 334, 354, 354, 358, 358, 366, 366, 400, 400, 416, 416, 426, 426, 436, 436, 440, 440, 469, 469, 475, 475, 582, 582, 583, 583, 605, 605, 609, 609, 652, 652, 664, 664, 728, 728, 743, 743], "q = (0, 1/2, 1/2)": [-184, -184, -165, -165, 53, 53, 61, 61, 70, 70, 74, 74, 102, 102, 111, 111, 125, 125, 130, 130, 136, 136, 144, 144, 157, 157, 166, 166, 188, 188, 188, 188, 194, 194, 203, 203, 238, 238, 239, 239, 248, 248, 258, 258, 270, 270, 276, 276, 279, 279, 292, 292, 306, 306, 320, 320, 324, 324, 329, 329, 350, 350, 363, 363, 373, 373, 395, 395, 410, 410, 416, 416, 435, 435, 446, 446, 484, 484, 488, 488, 580, 580, 582, 582, 607, 607, 613, 613, 645, 645, 647, 647, 729, 729, 738, 738]}, "dispersion_cm-1": {"(ζ, 0, 0)": {"ζ = 0": [-425, -279, -126, 0, 0, 0, 42, 68, 76, 85, 89, 90, 102, 108, 111, 117, 121, "…", 664, 726, 729, 738, 741], "ζ = 1/4*": [-426, -285, -137, 35, 36, 53, 64, 65, 76, 83, 85, 92, 97, 112, 115, "…", 670, 725, 732, 738, 743], "ζ = 1/2": [-428, -291, -147, 52, 53, 67, 68, 76, 76, 83, 90, 92, 107, 111, 120, "…", 677, 725, 734, 737, 743]}, "(0, ζ, 0)": {"ζ = 0": [-425, -279, -126, 0, 0, 0, 42, 68, 76, 85, 89, 90, 102, 108, 111, 117, 121, "…", 664, 726, 729, 738, 741], "ζ = 1/4*": [-371, -232, -159, 17, 23, 38, 46, 61, 77, 82, 85, 89, 104, 107, 112, "…", 663, 727, 729, 738, 740], "ζ = 1/2": [-255, -255, -90, -90, 32, 32, 45, 45, 74, 74, 82, 82, 97, 97, 112, 112, 118, 118, 125, 125, 140, 140, 148, 148, 162, 162, 168, 168, 173, 173, "…", 618, 618, 639, 639, 657, 657, 728, 728, 739, 739]}, "(0, 0, ζ)": {"ζ = 0": [-425, -279, -126, 0, 0, 0, 42, 68, 76, 85, 89, 90, 102, 108, 111, 117, 121, "…", 664, 726, 729, 738, 741], "ζ = 1/4*": [-407, -311, -45, 28, 31, 49, 55, 74, 79, 80, 84, 89, 100, 109, 113, "…", 661, 726, 729, 739, 741], "ζ = 1/2": [-363, -363, 48, 48, 56, 56, 78, 78, 79, 79, 93, 93, 105, 105, 118, 118, 125, 125, 130, 130, 135, 135, 147, 147, 163, 163, 171, 171, 180, 180, "…", 620, 620, 634, 634, 656, 656, 728, 728, 740, 740]}}, "density_of_states": {"bin_width_cm-1": 40, "percent_of_modes": [1, 6, 6, 10, 8, 7, 9, 8, 8, 3, 8, 4, 2, 0, 5, 4, 3, 0, 4], "percent_imaginary": 3.2}, "mean_frequency_cm-1": null, "zero_point_energy_meV_per_atom": null, "vibrational_entropy_J_per_K_mol_atoms": null, "isochoric_heat_capacity_J_per_K_mol_atoms": null}, "structure": {"cell": {"a": 5.802, "b": 10.778, "c": 8.561, "beta": 107.77}, "sites": [["Ca", "4e", 0.0332, 0.0978, 0.1758], ["Bi", "4e", 0.4747, 0.1017, 0.8448], ["Ti", "4e", 0.3774, 0.6188, 0.053], ["O", "4e", 0.2164, 0.7336, 0.5077], ["O", "4e", 0.2263, 0.5373, 0.1818], ["O", "4e", 0.2775, 0.036, 0.0101], ["O", "4e", 0.3367, 0.2071, 0.3426], ["O", "4e", 0.352, 0.541, 0.853]], "relaxed_in": "r²SCAN", "starting_structure": "a calculated one from the Materials Project"}, "ground_state": {"method": "r²SCAN", "program": "our DFT code", "energy_above_hull_meV_per_atom": 137, "magnetic_order": "none"}, "notes_on_the_results": {"notes": ["The imaginary modes weren't calculated again with more k-points, although too few can make one where the bands are steep.", "There are imaginary modes at 8 of the 8 wavevectors that were calculated. The lowest calculated mode is 428i cm⁻¹ at q = (1/2, 0, 0). It has 97% of its kinetic energy on O. O moves furthest. So the crystal, as calculated, would distort at 0 K.", "The sums over the modes don't count as values, since they need every mode to be real. With every imaginary mode, which is 3.2% of all, taken as a real one of the same size, the sums over the zone give a mean frequency of 317 cm⁻¹, a zero-point energy of 58.9 meV per atom, and at 298 K an entropy of 22.3 and a heat capacity of 20.0 J/(K·mol of atoms). The lowest gap in the spectrum runs from 512 to 575 cm⁻¹.", "It's calculated as a metal, without LO–TO splitting, so if the real crystal has a gap, the top of each band of modes may be too low.", "The remaining notes are on the crystal's structure and ground state.", "Learned potentials relaxed some other structures of this formula and put them higher, and DFT didn't calculate them, so one may still be lower.", "The ground state's Fermi level lies about 0.5 eV above a gap of about 0.9 eV, with 4 electrons between them for every 32 atoms, and about 0.6 eV below a gap of about 2.7 eV, with 4 holes between them for every 32 atoms."]}, "run_times": {"this_property": ["Our DFT code, r²SCAN single point, 217 runs: from 21 s (32 atoms, 96 k-points) to 6.2 min (64 atoms, 48 k-points) on 16 vCPUs, summing to 7.0 h.", "phonopy, phonon spectrum and thermal properties from given force constants (32 atoms): 4 s on 4 vCPUs (Intel Xeon).", "phonopy, phonon density of states from given force constants (32 atoms): 3 s on 4 vCPUs (Intel Xeon).", "phonopy, phonon dispersion from given force constants (32 atoms): 2 s on 4 vCPUs (Intel Xeon).", "Together these used 111 vCPU-hours."]}}